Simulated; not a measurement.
{"series": "Loss of OH from M(OH)5 as a radical, in the gas", "what_changes": "the central atom, M", "about": "These values are gathered from the members' own records, and the series may have further members that aren't given here. A pair of members is compared in the methods that have both. The methods disagree on it if two put it in opposite orders, each by more than any stated margin, and it's otherwise too close to tell if one is within that margin. Signs are counted likewise. A percentage is null where the mean size is within the margin. Agreement between methods doesn't show that they're right.", "quantities": [{"quantity": "the reaction's enthalpy at 298 K, in kJ/mol", "methods_and_checks": ["Single points, in Gaussian bases, on PBE0-D3(BJ) structures, with shared vibrational and spin–orbit terms. CCSD(T) is in a triple-zeta basis, with MP2's correction to quadruple zeta. A member may never have been made. The check that follows covers only the members that are marked as within it. On 30 measured transition metals' bond enthalpies (nearly all to F, Cl or methyl, and none of them to Zr or Hf), ωB97M-V is off by a mean of 18 kJ/mol (4.8%), and passes the marks that were set beforehand."], "members": [{"member": "Nb(OH)5", "ωB97M-V": 401.2, "PBE0-D3(BJ)": 396.1, "r²SCAN-D4": 416.8, "ωB97M(2)": 414.2, "CCSD(T)": 411.4}, {"member": "Ta(OH)5", "ωB97M-V": 465.9, "PBE0-D3(BJ)": 456.5, "r²SCAN-D4": 466.2, "ωB97M(2)": 475.1, "CCSD(T)": 477.5}, {"member": "Mo(OH)5", "ωB97M-V": 344.1, "PBE0-D3(BJ)": 346.2, "r²SCAN-D4": 372.9, "ωB97M(2)": 362.7, "CCSD(T)": 355.9}, {"member": "W(OH)5", "ωB97M-V": 392.3, "PBE0-D3(BJ)": 396.8, "r²SCAN-D4": 405.4, "ωB97M(2)": 397.2, "CCSD(T)": 395.3}], "agreement": {"margin": 4.0, "all methods": {"on_each_member's_sign": {"agree": 4, "disagree": 0}, "on_each_pair's_order": {"agree": 5, "disagree": 0, "too_close_to_tell": 1}}, "PBE0-D3(BJ) against ωB97M-V": {"on_each_member's_sign": {"agree": 4, "disagree": 0}, "on_each_pair's_order": {"agree": 5, "disagree": 0, "too_close_to_tell": 1}, "mean_difference": -1.97, "mean_absolute_difference_as_percent_of_the_mean_size": 1.3, "mean_absolute_difference_in_changes_between_members_as_percent_of_their_mean_size": 13.1}, "r²SCAN-D4 against ωB97M-V": {"on_each_member's_sign": {"agree": 4, "disagree": 0}, "on_each_pair's_order": {"agree": 6, "disagree": 0}, "mean_difference": 14.4, "mean_absolute_difference_as_percent_of_the_mean_size": 3.6, "mean_absolute_difference_in_changes_between_members_as_percent_of_their_mean_size": 23.5}, "ωB97M(2) against ωB97M-V": {"on_each_member's_sign": {"agree": 4, "disagree": 0}, "on_each_pair's_order": {"agree": 6, "disagree": 0}, "mean_difference": 11.4, "mean_absolute_difference_as_percent_of_the_mean_size": 2.9, "mean_absolute_difference_in_changes_between_members_as_percent_of_their_mean_size": 12.0}, "CCSD(T) against ωB97M-V": {"on_each_member's_sign": {"agree": 4, "disagree": 0}, "on_each_pair's_order": {"agree": 6, "disagree": 0}, "mean_difference": 9.15, "mean_absolute_difference_as_percent_of_the_mean_size": 2.3, "mean_absolute_difference_in_changes_between_members_as_percent_of_their_mean_size": 7.4}}}, {"quantity": "the length of the bond that breaks, in Å", "methods_and_checks": ["Relaxed in PBE0-D3(BJ), in the DFT code. On 33 measured gas-phase bond lengths, PBE0-D3(BJ) is off by a mean of 0.009 Å (0.5%), and passes the marks that were set beforehand."], "members": [{"member": "Nb(OH)5", "PBE0-D3(BJ)": 1.946}, {"member": "Ta(OH)5", "PBE0-D3(BJ)": 1.938}, {"member": "Mo(OH)5", "PBE0-D3(BJ)": 1.904}, {"member": "W(OH)5", "PBE0-D3(BJ)": 1.918}]}]}